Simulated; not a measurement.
{"formula": "YAgZrS4", "space_group": "Imma", "property": "surface energy and band edges", "of": {"face": "(0 0 1)", "terminations": ["half a plane of Ag, with 2 S at 1.21 Å beneath it as cut", "half a plane of Ag, with Zr2S4 at 1.34 Å beneath it as cut"]}, "method": {"name": "r²SCAN on a slab", "program": "dft"}, "notes": ["The cut leaves half of one plane on each side, and a face that ends in a whole plane can have very different values.", "The cut breaks 3.3 Ag–S (2.54 to 2.56 Å), 3.3 Y–S (2.75 Å) and 3.3 Zr–S (2.56 Å) bonds per nm², for the two new faces together.", "The slab's two sides differ, so its energy and stress are their means, and any pair of numbers is in the order of the terminations.", "The slab is bare and stoichiometric. A learned potential (PET-OMat) chose its cut.", "The remaining notes are on the crystal's structure and ground state.", "r²SCAN puts Cu's and Ag's filled d levels too high, so such a compound's gap is typically 0.6 to 1.1 eV too narrow, and can close."], "caution": "Some of these results are doubtful; see the notes after them.", "values": {"mean_surface_energy_J_per_m2": null, "ionisation_energy_eV": null, "electron_affinity_eV": null}, "structure": {"cell": {"a": 7.612, "b": 7.895, "c": 11.025}, "sites": [["Ag", "4e", 0, 0.25, 0.6283], ["Y", "4a", 0, 0, 0], ["Zr", "4c", 0.25, 0.25, 0.25], ["S", "8h", 0, 0.0256, 0.2485], ["S", "8i", 0.243, 0.25, 0.0181]], "relaxed_in": "r²SCAN", "starting_structure": "a calculated one from the Alexandria database", "slab": {"atoms": 84, "thickness_A": 16.5, "surface_cell": {"a": 7.89, "b": 15.22, "gamma": 90.0}}}, "ground_state": {"method": "r²SCAN", "program": "dft", "energy_above_hull_meV_per_atom": 0, "magnetic_order": "none"}, "notes_on_the_results": {"notes": ["As cut, the slab seems to have an electric field inside, from a polar cut or from charge that passes between its sides, and it wasn't relaxed. Another termination of this face needn't have one. Such a field tilts a slab's levels, and makes its energy depend on its thickness. So its figures are unreliable, and none is given as a value."], "on_the_method": {"known_error": "None applies, since it gives no value."}}, "run_times": {"this_property": ["The learned potential PET-OMat, first guess at the structure, which DFT may not use (14 atoms): 9 s on 4 vCPUs (AMD EPYC).", "The learned potential PET-OMat, screening and relaxations of candidate slabs, 3 runs (at most 128 atoms): from 1.7 min (1 face) to 13 min (12 faces) on 16 vCPUs (AMD EPYC), summing to 16 min.", "r²SCAN single point, 18 runs: from 18 s (28 atoms, 56 k-points) to 3.2 min (84 atoms, 28 k-points, cell with vacuum) on 16 vCPUs (AMD EPYC), summing to 16 min.", "r²SCAN single point, 4 runs: from 26 s (14 atoms, 112 k-points) to 55 s (28 atoms, 16 k-points, cell with vacuum) on 4 vCPUs (AMD EPYC), summing to 2.4 min.", "r²SCAN relaxation in a fixed cell, 6 runs (cell with vacuum): from 27 s (28 atoms, 9 k-points, 6 steps) to 2.3 min (84 atoms, 6 k-points, 10 steps) on 16 vCPUs (AMD EPYC), summing to 8.1 min.", "r²SCAN single point with band energies, 3 runs (cell with vacuum): from 48 s (42 atoms, 16 k-points, bands at 16 k-points) to 3.0 min (84 atoms, 8 k-points, bands at 17 k-points) on 16 vCPUs (AMD EPYC), summing to 5.8 min.", "r²SCAN single point with band energies, 2 runs (14 atoms, bands at 1 k-point): 14 s (48 k-points) and 17 s (4×4×4 k-mesh) on 4 vCPUs (AMD EPYC).", "HSE06 single point, 4 runs: from 23 s (14 atoms, 48 k-points) to 6.4 min (56 atoms, 6 k-points, cell with vacuum) on 16 vCPUs (AMD EPYC), summing to 13 min.", "Together these used 16 vCPU-hours.", "These runs were for 5 cuts of its faces together."]}}